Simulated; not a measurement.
{"series": "Hf0.5Zr0.5O2 with 2n Al on cation sites, n Ge on cation sites and n anion vacancies, in a cell of 32 formula units, stress-free", "what_changes": "the number n", "about": "These values are gathered from the members' own records, and the series may have further members that aren't given here. A pair of members is compared in the methods that have both. The methods disagree on it if two put it in opposite orders, each by more than any stated margin, and it's otherwise too close to tell if one is within that margin. Signs are counted likewise. A percentage is null where the mean size is within the margin. Agreement between methods doesn't show that they're right.", "quantities": [{"quantity": "the monoclinic (P2₁/c) phase's energy over the polar phase's, in meV per formula unit", "methods_and_checks": ["DFT, from structures that the learned potential PET-MAD proposed. Each semilocal functional has its own relaxations, and any other method is a single point on those of r²SCAN+rVV10. The nearest checks against measurements follow, for r²SCAN+rVV10. The tetragonal phase's energy over the monoclinic's at 0 K, against the heats of that change in hot HfO2 and ZrO2: 28% too high on 2 values (mark 30%); the change is 98% off. This missed our marks. Whether the dopants with which one lab found a high remanent polarisation (Y, La, Sr, Ba, Nd, Sm and Er) favour polar over monoclinic HfO2, at 6.25%, more than those with a low one (Al, Ga, In, Mg, Co and Ni): 42 of 42 pairs go the right way. This met our marks. The order within either group wasn't tested. Which way HfO2's phases move with more Y, Sr, Ba, Mg or Ce, against experiment: 5 of 6 go the right way. This met our marks. The wrong one is Mg's."], "members": [{"member": "n = 0 (Hf16Zr16O64)", "r²SCAN+rVV10": -38.9, "r²SCAN": -55.7, "PBEsol": -56.4, "LDA": -44.2, "HSE06": -65.6}, {"member": "n = 1 (Zr15Hf14Al2GeO63)", "r²SCAN+rVV10": -23.6, "r²SCAN": -38.7, "PBEsol": -40.7, "LDA": -27.9, "HSE06": -50.9}, {"member": "n = 2 (Hf13Zr13Al4Ge2O62)", "note": "The polar phase isn't kept in r²SCAN. Its own record lists a doubt. The cell that is listed as the polar phase is strongly distorted, and lies 25% of the way to the monoclinic phase.", "PBEsol": -76.1, "LDA": -70.6, "HSE06": -85.6}]}, {"quantity": "the tetragonal (P4₂/nmc) phase's energy over the polar phase's, in meV per formula unit", "methods_and_checks": ["DFT, from structures that the learned potential PET-MAD proposed. Each semilocal functional has its own relaxations, and any other method is a single point on those of r²SCAN+rVV10. The nearest checks against measurements follow, for r²SCAN+rVV10. The tetragonal phase's energy over the monoclinic's at 0 K, against the heats of that change in hot HfO2 and ZrO2: 28% too high on 2 values (mark 30%); the change is 98% off. This missed our marks. Whether the dopants with which one lab found a high remanent polarisation (Y, La, Sr, Ba, Nd, Sm and Er) favour polar over monoclinic HfO2, at 6.25%, more than those with a low one (Al, Ga, In, Mg, Co and Ni): 42 of 42 pairs go the right way. This met our marks. The order within either group wasn't tested. Which way HfO2's phases move with more Y, Sr, Ba, Mg or Ce, against experiment: 5 of 6 go the right way. This met our marks. The wrong one is Mg's."], "members": [{"member": "n = 0 (Hf16Zr16O64)", "r²SCAN+rVV10": 53.9, "r²SCAN": 56.4, "PBEsol": 50.5, "LDA": 39.2, "HSE06": 54.2}, {"member": "n = 1 (Zr15Hf14Al2GeO63)", "note": "Its own record lists a doubt. The cell that is listed as tetragonal is so only on average. It has distorted with the cell's own period, and only 47% of the Hf and Zr that could have eight bonds keep them. An undistorted tetragonal phase would lie higher.", "r²SCAN+rVV10": -19.5, "r²SCAN": -19.6, "PBEsol": -16.8, "LDA": -22.0, "HSE06": -22.5}, {"member": "n = 2 (Hf13Zr13Al4Ge2O62)", "note": "The polar phase isn't kept in r²SCAN. Its own record lists a doubt. The cell that is listed as the polar phase is strongly distorted, and lies 25% of the way to the monoclinic phase. The cell that is listed as tetragonal is so only on average. It has distorted with the cell's own period, and only 56% of the Hf and Zr that could have eight bonds keep them. An undistorted tetragonal phase would lie higher.", "PBEsol": -78.6, "LDA": -92.0, "HSE06": -80.9}]}, {"quantity": "the polar phase's gap, in eV", "methods_and_checks": ["DFT, from structures that the learned potential PET-MAD proposed. Each semilocal functional has its own relaxations, and any other method is a single point on those of r²SCAN+rVV10. The gap counts a defect's level. The nearest checks against measurements follow. The HSE06 gap, against a film of Hf0.5Zr0.5O2: 6% too high on 1 value (mark 10%). This met our marks."], "members": [{"member": "n = 0 (Hf16Zr16O64)", "r²SCAN+rVV10": 4.58, "r²SCAN": 4.58, "PBEsol": 4.03, "LDA": 4.05, "HSE06": 5.72}, {"member": "n = 1 (Zr15Hf14Al2GeO63)", "r²SCAN+rVV10": 4.07, "r²SCAN": 4.1, "PBEsol": 3.62, "LDA": 3.62, "HSE06": 5.2}, {"member": "n = 2 (Hf13Zr13Al4Ge2O62)", "note": "The polar phase isn't kept in r²SCAN. Its own record lists a doubt. The cell that is listed as the polar phase is strongly distorted, and lies 25% of the way to the monoclinic phase.", "r²SCAN+rVV10": 4.14, "PBEsol": 3.51, "LDA": 3.52, "HSE06": 5.24}], "agreement": {"margin": 0.03, "all methods": {"on_each_member's_sign": {"agree": 3, "disagree": 0}, "on_each_pair's_order": {"agree": 2, "disagree": 1}}, "PBEsol against r²SCAN+rVV10": {"on_each_member's_sign": {"agree": 3, "disagree": 0}, "on_each_pair's_order": {"agree": 2, "disagree": 1}, "mean_difference": -0.543, "mean_absolute_difference_as_percent_of_the_mean_size": 12.7, "mean_absolute_difference_in_changes_between_members_as_percent_of_their_mean_size": 35.3}, "LDA against r²SCAN+rVV10": {"on_each_member's_sign": {"agree": 3, "disagree": 0}, "on_each_pair's_order": {"agree": 2, "disagree": 1}, "mean_difference": -0.533, "mean_absolute_difference_as_percent_of_the_mean_size": 12.5, "mean_absolute_difference_in_changes_between_members_as_percent_of_their_mean_size": 33.3}, "HSE06 against r²SCAN+rVV10": {"on_each_member's_sign": {"agree": 3, "disagree": 0}, "on_each_pair's_order": {"agree": 3, "disagree": 0}, "mean_difference": 1.12, "mean_absolute_difference_as_percent_of_the_mean_size": 26.3, "mean_absolute_difference_in_changes_between_members_as_percent_of_their_mean_size": 7.8}, "r²SCAN against r²SCAN+rVV10": {"on_each_member's_sign": {"agree": 2, "disagree": 0}, "on_each_pair's_order": {"agree": 1, "disagree": 0}, "mean_difference": 0.015, "mean_absolute_difference_as_percent_of_the_mean_size": 0.3, "mean_absolute_difference_in_changes_between_members_as_percent_of_their_mean_size": 5.9}}}, {"quantity": "the barrier to uniform reversal by the tetragonal structure, in meV per formula unit", "methods_and_checks": ["DFT, from structures that the learned potential PET-MAD proposed. Each semilocal functional has its own relaxations, and any other method is a single point on those of r²SCAN+rVV10. A barrier is its top over the starting state, so it leaves out the larger climb from any lower structure on the way. Barriers have no measured values. The nearest checks against measurements follow, for r²SCAN+rVV10. The steepest slope of a uniform reversal's energy against its polarisation, on the route where it's least, against the coercive fields along c of (111) HfO2 films with Ce, Y or Zr: 7.7 times as large on 5 values (mark 50%). This missed our marks. Films switch by nuclei and moving walls."], "members": [{"member": "n = 0 (Hf16Zr16O64)", "r²SCAN+rVV10": 62.2, "r²SCAN": 61.1, "PBEsol": 59.2, "LDA": 56.9, "HSE06": 59.4}, {"member": "n = 1 (Zr15Hf14Al2GeO63)", "r²SCAN+rVV10": 54.1, "r²SCAN": 51.9, "PBEsol": 52.3, "LDA": 54.2, "HSE06": 50.5}, {"member": "n = 2 (Hf13Zr13Al4Ge2O62)", "note": "No value, as the reversed state relaxed to a structure nearer to the tetragonal phase."}], "agreement": {"margin": 2.0, "all methods": {"on_each_member's_sign": {"agree": 2, "disagree": 0}, "on_each_pair's_order": {"agree": 1, "disagree": 0}}, "r²SCAN against r²SCAN+rVV10": {"on_each_member's_sign": {"agree": 2, "disagree": 0}, "on_each_pair's_order": {"agree": 1, "disagree": 0}, "mean_difference": -1.65, "mean_absolute_difference_as_percent_of_the_mean_size": 2.8, "mean_absolute_difference_in_changes_between_members_as_percent_of_their_mean_size": 13.6}, "PBEsol against r²SCAN+rVV10": {"on_each_member's_sign": {"agree": 2, "disagree": 0}, "on_each_pair's_order": {"agree": 1, "disagree": 0}, "mean_difference": -2.4, "mean_absolute_difference_as_percent_of_the_mean_size": 4.1, "mean_absolute_difference_in_changes_between_members_as_percent_of_their_mean_size": 14.8}, "LDA against r²SCAN+rVV10": {"on_each_member's_sign": {"agree": 2, "disagree": 0}, "on_each_pair's_order": {"agree": 1, "disagree": 0}, "mean_difference": -2.6, "mean_absolute_difference_as_percent_of_the_mean_size": 4.6, "mean_absolute_difference_in_changes_between_members_as_percent_of_their_mean_size": 66.7}, "HSE06 against r²SCAN+rVV10": {"on_each_member's_sign": {"agree": 2, "disagree": 0}, "on_each_pair's_order": {"agree": 1, "disagree": 0}, "mean_difference": -3.2, "mean_absolute_difference_as_percent_of_the_mean_size": 5.5, "mean_absolute_difference_in_changes_between_members_as_percent_of_their_mean_size": 9.9}}}, {"quantity": "the barrier to uniform reversal across the cation planes, in meV per formula unit", "methods_and_checks": ["DFT, from structures that the learned potential PET-MAD proposed. Each semilocal functional has its own relaxations, and any other method is a single point on those of r²SCAN+rVV10. A barrier is its top over the starting state, so it leaves out the larger climb from any lower structure on the way. Barriers have no measured values. The nearest checks against measurements follow, for r²SCAN+rVV10. The steepest slope of a uniform reversal's energy against its polarisation, on the route where it's least, against the coercive fields along c of (111) HfO2 films with Ce, Y or Zr: 7.7 times as large on 5 values (mark 50%). This missed our marks. Films switch by nuclei and moving walls."], "members": [{"member": "n = 0 (Hf16Zr16O64)", "r²SCAN+rVV10": 148.2, "r²SCAN": 161.8, "PBEsol": 152.4, "LDA": 148.3, "HSE06": 181.5}, {"member": "n = 1 (Zr15Hf14Al2GeO63)", "r²SCAN+rVV10": 163.1, "r²SCAN": 176.8, "PBEsol": 157.2, "LDA": 152.6, "HSE06": 193.1}, {"member": "n = 2 (Hf13Zr13Al4Ge2O62)", "note": "No value, as the reversed state relaxed to a structure nearer to the tetragonal phase."}], "agreement": {"margin": 2.0, "all methods": {"on_each_member's_sign": {"agree": 2, "disagree": 0}, "on_each_pair's_order": {"agree": 1, "disagree": 0}}, "r²SCAN against r²SCAN+rVV10": {"on_each_member's_sign": {"agree": 2, "disagree": 0}, "on_each_pair's_order": {"agree": 1, "disagree": 0}, "mean_difference": 13.7, "mean_absolute_difference_as_percent_of_the_mean_size": 8.8, "mean_absolute_difference_in_changes_between_members_as_percent_of_their_mean_size": 0.7}, "PBEsol against r²SCAN+rVV10": {"on_each_member's_sign": {"agree": 2, "disagree": 0}, "on_each_pair's_order": {"agree": 1, "disagree": 0}, "mean_difference": -0.85, "mean_absolute_difference_as_percent_of_the_mean_size": 3.2}, "LDA against r²SCAN+rVV10": {"on_each_member's_sign": {"agree": 2, "disagree": 0}, "on_each_pair's_order": {"agree": 1, "disagree": 0}, "mean_difference": -5.2, "mean_absolute_difference_as_percent_of_the_mean_size": 3.4, "mean_absolute_difference_in_changes_between_members_as_percent_of_their_mean_size": 71.1}, "HSE06 against r²SCAN+rVV10": {"on_each_member's_sign": {"agree": 2, "disagree": 0}, "on_each_pair's_order": {"agree": 1, "disagree": 0}, "mean_difference": 31.7, "mean_absolute_difference_as_percent_of_the_mean_size": 20.3, "mean_absolute_difference_in_changes_between_members_as_percent_of_their_mean_size": 22.1}}}, {"quantity": "the barrier on the lowest free path found, in meV per formula unit", "methods_and_checks": ["DFT, from structures that the learned potential PET-MAD proposed. Each semilocal functional has its own relaxations, and any other method is a single point on those of r²SCAN+rVV10. A barrier is its top over the starting state, so it leaves out the larger climb from any lower structure on the way. On a free path the rows of atoms needn't reverse in step, so its barrier depends on the cell's size. The main method is r²SCAN+rVV10. The other methods have only the saddle that is highest in the main one. Barriers have no measured values. The nearest checks against measurements follow, for r²SCAN+rVV10. The steepest slope of a uniform reversal's energy against its polarisation, on the route where it's least, against the coercive fields along c of (111) HfO2 films with Ce, Y or Zr: 7.7 times as large on 5 values (mark 50%). This missed our marks. Films switch by nuclei and moving walls."], "members": [{"member": "n = 0 (Hf16Zr16O64)", "r²SCAN+rVV10": 56.8, "r²SCAN": 61.4, "PBEsol": 56.3, "LDA": 55.9}, {"member": "n = 1 (Zr15Hf14Al2GeO63)", "r²SCAN+rVV10": 21.0, "r²SCAN": 18.5, "PBEsol": 22.3, "LDA": 24.0, "HSE06": 18.6}, {"member": "n = 2 (Hf13Zr13Al4Ge2O62)", "note": "The polar phase isn't kept in r²SCAN. Not every route had a reversed state to search towards. Its own record lists a doubt. The cell that is listed as the polar phase is strongly distorted, and lies 25% of the way to the monoclinic phase. In PBEsol and LDA no saddle was found near the free path's top, so it has no value there. In PET-MAD the free path passes through a structure 13 meV per formula unit below both polar states. The barrier that is given counts from the start, and the climb out of that structure is larger. On the free path HSE06 has only a point at the r²SCAN+rVV10 top, and is much lower there. Its own top may lie elsewhere on that path and be higher.", "HSE06": 3.0}]}, {"quantity": "the polarisation that reverses by the tetragonal structure, in μC/cm²", "methods_and_checks": ["DFT, from structures that the learned potential PET-MAD proposed. Each semilocal functional has its own relaxations, and any other method is a single point on those of r²SCAN+rVV10. The nearest checks against measurements follow, for r²SCAN+rVV10. The polarisation by the tetragonal route, against spontaneous ones inferred from Y-doped HfO2 films: 12% off on 3 values (mark 20%). This met our marks. That polarisation, against √3 times the remanent one of (111) HfO2 films with Ce, Y or Zr: 2.1 times as large on 5 values (mark 20%); the changes are 46% off; 2 of 2 go the right way. This missed our marks. A remanent value counts only the part of a film that is polar and switches."], "members": [{"member": "n = 0 (Hf16Zr16O64)", "r²SCAN+rVV10": 53.8, "r²SCAN": 52.0, "PBEsol": 54.5, "LDA": 56.7}, {"member": "n = 1 (Zr15Hf14Al2GeO63)", "r²SCAN+rVV10": 38.3, "r²SCAN": 35.8, "PBEsol": 40.7, "LDA": 43.0}, {"member": "n = 2 (Hf13Zr13Al4Ge2O62)", "note": "No value, as the reversed state relaxed to a structure nearer to the tetragonal phase."}], "agreement": {"margin": 0.3, "all methods": {"on_each_member's_sign": {"agree": 2, "disagree": 0}, "on_each_pair's_order": {"agree": 1, "disagree": 0}}, "r²SCAN against r²SCAN+rVV10": {"on_each_member's_sign": {"agree": 2, "disagree": 0}, "on_each_pair's_order": {"agree": 1, "disagree": 0}, "mean_difference": -2.15, "mean_absolute_difference_as_percent_of_the_mean_size": 4.7, "mean_absolute_difference_in_changes_between_members_as_percent_of_their_mean_size": 4.5}, "PBEsol against r²SCAN+rVV10": {"on_each_member's_sign": {"agree": 2, "disagree": 0}, "on_each_pair's_order": {"agree": 1, "disagree": 0}, "mean_difference": 1.55, "mean_absolute_difference_as_percent_of_the_mean_size": 3.4, "mean_absolute_difference_in_changes_between_members_as_percent_of_their_mean_size": 11.0}, "LDA against r²SCAN+rVV10": {"on_each_member's_sign": {"agree": 2, "disagree": 0}, "on_each_pair's_order": {"agree": 1, "disagree": 0}, "mean_difference": 3.8, "mean_absolute_difference_as_percent_of_the_mean_size": 8.3, "mean_absolute_difference_in_changes_between_members_as_percent_of_their_mean_size": 11.6}}}, {"quantity": "the polarisation that reverses across the cation planes, in μC/cm²", "methods_and_checks": ["DFT, from structures that the learned potential PET-MAD proposed. Each semilocal functional has its own relaxations, and any other method is a single point on those of r²SCAN+rVV10. The nearest checks against measurements follow, for r²SCAN+rVV10. The polarisation by the tetragonal route, against spontaneous ones inferred from Y-doped HfO2 films: 12% off on 3 values (mark 20%). This met our marks. That polarisation, against √3 times the remanent one of (111) HfO2 films with Ce, Y or Zr: 2.1 times as large on 5 values (mark 20%); the changes are 46% off; 2 of 2 go the right way. This missed our marks. A remanent value counts only the part of a film that is polar and switches."], "members": [{"member": "n = 0 (Hf16Zr16O64)", "r²SCAN+rVV10": 67.3, "r²SCAN": 68.5, "PBEsol": 67.0, "LDA": 66.7}, {"member": "n = 1 (Zr15Hf14Al2GeO63)", "r²SCAN+rVV10": 79.3, "r²SCAN": 80.8, "PBEsol": 77.2, "LDA": 76.9}, {"member": "n = 2 (Hf13Zr13Al4Ge2O62)", "note": "No value, as the reversed state relaxed to a structure nearer to the tetragonal phase."}], "agreement": {"margin": 0.3, "all methods": {"on_each_member's_sign": {"agree": 2, "disagree": 0}, "on_each_pair's_order": {"agree": 1, "disagree": 0}}, "r²SCAN against r²SCAN+rVV10": {"on_each_member's_sign": {"agree": 2, "disagree": 0}, "on_each_pair's_order": {"agree": 1, "disagree": 0}, "mean_difference": 1.35, "mean_absolute_difference_as_percent_of_the_mean_size": 1.8, "mean_absolute_difference_in_changes_between_members_as_percent_of_their_mean_size": 2.5}, "PBEsol against r²SCAN+rVV10": {"on_each_member's_sign": {"agree": 2, "disagree": 0}, "on_each_pair's_order": {"agree": 1, "disagree": 0}, "mean_difference": -1.2, "mean_absolute_difference_as_percent_of_the_mean_size": 1.6, "mean_absolute_difference_in_changes_between_members_as_percent_of_their_mean_size": 15.0}, "LDA against r²SCAN+rVV10": {"on_each_member's_sign": {"agree": 2, "disagree": 0}, "on_each_pair's_order": {"agree": 1, "disagree": 0}, "mean_difference": -1.5, "mean_absolute_difference_as_percent_of_the_mean_size": 2.0, "mean_absolute_difference_in_changes_between_members_as_percent_of_their_mean_size": 15.0}}}]}